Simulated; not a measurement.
{"material": "amorphous Ti₀.₇Hf₀.₃O₁.₇₁N₀.₁₉ on InGaP₂", "family": "amorphous insulators on silicon, germanium and other cubic channels", "design": {"channel": "InGaP2", "host": "Ti", "guest": "Hf", "share": 0.3, "nitrogen": 0.1}, "what": "band alignment of amorphous Ti₀.₇Hf₀.₃O₁.₇₁N₀.₁₉ and InGaP₂(001), as the mean of 10 stacks", "method": "A stack is periodic, with two abrupt interfaces on InGaP₂(001), and has no native oxide, interlayer or hydrogen. No fixed charge is added. Both of the channel's faces end in Ga and In. The insulator has just enough extra anions to take the electrons of the faces' cut bonds. The channel is an unstrained, ordered cell of eight atoms, and not a random alloy. The insulator was melted and quenched between the faces by the learned potential PET-MAD, with every mass set to 25 u, under restraints that keep the channel whole, its back bonds free of anions, the anions apart and the film unpolarised. Then r²SCAN relaxed it for up to about eight steps at one k-point, with the channel's inner planes held, and lined up the two sides by the potentials at their atoms. The insulator's edges are medians over 6 cells of the glass alone, which PET-MAD quenched and r²SCAN relaxed. They are from PBE0 with 1/ε∞ of exact exchange, in one snapshot of PET-MAD's zero-point and 300 K vibrations. The channel's edges are HSE06's at r²SCAN's lattice, with the valence edge raised as spin–orbit coupling raises r²SCAN's. The code is our DFT code, but for the channel's lattice and spin–orbit shift and the glass's ε∞, which are VASP's. VASP is version 6.6.1, in our patched build r9 for the channel, and our patched build r10 for the permittivity. Stacks and cells of the glass are tested by their structures, with limits of our own, and those that fail are left out of the means. A stack fails if no chain of bonds leads through its insulator, if it holds a molecule of N₂, or if it partly crystallised. A cell of the glass fails for either of the last two reasons, and also counts as partly crystallised if neighbouring cations' bond-order vectors q₆ overlap by over 0.5 on average. One with a bond between two anions is also run in r²SCAN on 2×2×2 k-points, and fails unless it has a gap of at least 0.5 eV there. Any that fail several tests are counted under only one. The method's own check against measurements was made without these tests. In 2 of the 6 cells of the glass that count, the conduction edge passes over a different number of empty levels in the snapshot than at rest, so its shift with the vibrations is partly a change of level. PET-MAD gives forces in two ways, as the gradient of its energy and by a quicker direct prediction, which needn't agree with it. The glass alone was quenched with the gradient. The stacks, and the glasses in the method's own check against measurements, were quenched with the direct forces. On average, the middles of the stacks' films are 90% as dense as the glass. The optical permittivity is from r²SCAN in VASP.", "check_against_measurements": {"summary": "This method failed its check, against internal photoemission from one group on 12 channels and photoemission from seven groups on silicon. Between channels, a change in the insulator's conduction edge over the channel's valence edge was 0.68 eV off (root mean square), where 0.5 was allowed and predicting no change gives 0.70. A change of insulator was 0.69 eV off for electrons, against 0.64, and 0.87 for holes, against 0.92. Without silica, both were about twice as far off as predicting no change. Against internal photoemission, the conduction edges of insulators other than silica lay 0.5 eV too low on silicon, on average, and 0.5 eV too high on germanium. Barriers for holes were 0.7 eV too high on average, and Al₂O₃'s and HfO₂'s on silicon 0.9 to 2.3 eV too high. Nine of the alloy channels weren't compared, SiGe among them. The channel's gap, which the barrier for electrons subtracts, is unchecked, as are the density, the permittivity and the bonds.", "properties": {}}, "caveats": ["The potential feels no long-range field, and it sets where the ions near the interface end up, and so the interface's dipole. Melting eight pairs again in r²SCAN moved their mean barriers by up to 0.7 eV, and the standard errors leave that out.", "A stack has a gap if r²SCAN gives it over 0.3 eV at its one k-point. The others are averaged in, and the mean is unsound if they are the majority.", "By our own rule, a cell is partly crystallised if its cations' strongest Bragg peak is over half a perfect crystal's. Glassy ones have 0.15 to 0.4 of it, and some lie between.", "The hybrid's gaps of these glasses can miss those of real films by about 2 eV either way. Silica's is 9.9 eV against a measured 8.9 (Afanas'ev and Stesmans, 2000)."], "percent_of_stacks_with_a_gap": 100.0, "channel_gap_ev": 1.741, "values": {"electron_barrier_ev": 0.727, "hole_barrier_ev": 1.785, "insulator_gap_ev": 4.253, "density_g_cm3": 5.169, "optical_permittivity": 4.882}, "standard_errors_of_sampling": {"electron_barrier_ev": 0.071, "hole_barrier_ev": 0.062, "insulator_gap_ev": 0.08, "density_g_cm3": 0.059, "optical_permittivity": 0.058}, "standard_deviation_between_stacks_ev": 0.153, "with_the_glass_edges_from": {"r2scan": {"electron_barrier_ev": 0.072, "hole_barrier_ev": 1.221}, "hse06": {"electron_barrier_ev": 0.556, "hole_barrier_ev": 1.743}, "dielectric_dependent_pbe0_at_rest": {"electron_barrier_ev": 0.771, "hole_barrier_ev": 1.897}}, "tests_of_the_structures": {"stacks": {"calculated": 10, "passed": 10}, "cells_of_the_glass": {"calculated": 6, "passed": 6}}, "definitions": "The barrier for holes is the channel's valence edge less the insulator's, and that for electrons is the insulator's conduction edge less the channel's. By our own rule, the glass's valence edge passes over one filled level for every 20 anions, which in oxides usually puts it 0.2 to 0.7 eV under the highest, and with nitrogen can put it further. Its conduction edge passes over up to as many empty levels that are spread over fewer than ten atoms.", "run_times": ["r²SCAN and HSE06 on the channel's crystal in our DFT code (8 atoms): 85 s on 16 vCPUs (Intel Xeon).", "melt and quench of the insulator on the channel with PET-MAD, 10 runs (233 atoms): 1,089 to 1,307 s each on 16 vCPUs (AMD EPYC).", "r²SCAN relaxation of the stack in our DFT code, 10 runs (233 atoms): 223 to 897 s each on 16 vCPUs (AMD EPYC, Intel Xeon).", "melt, quench and vibrations of the glass with PET-MAD, on its energy's gradient, 6 runs (105 atoms): 2,500 to 2,729 s each on 4 vCPUs (Intel Xeon).", "r²SCAN relaxation of the glass in our DFT code, 6 runs (105 atoms): 163 to 326 s each on 16 vCPUs (AMD EPYC).", "levels of the glass in our DFT code, once with HSE06 and twice with dielectric-dependent PBE0, 6 runs (105 atoms): 352 to 493 s each on 16 vCPUs (AMD EPYC)."]}